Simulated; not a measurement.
{"formula": "Sr2Sc2Bi2S", "space_group": "I4/mmm", "property": "Bader charges", "method": {"name": "r²SCAN+rVV10, with Bader's analysis of the density", "program": "our DFT code", "known_error": "In our tests on over 100 crystals, our DFT code's and VASP's mean charges of an element differed by 0.01 e in the median, and by about 0.3 e at most, in perchlorates, where our DFT code's match a calculation with all the electrons."}, "notes": ["A Bader charge is not an oxidation state: in a salt it's usually smaller, and in an alloy it also counts how the atoms share the space.", "Our own script averages the atoms' charges, and gives any maximum of the density on a bond between two like atoms of a non-metal or metalloid to those atoms.", "Electrons between the atoms, as in an electride, count as an atom's unless the density has a maximum there.", "The values leave out spin–orbit coupling."], "caution": "The crystal's structure or ground state is in some doubt; see the notes after the results.", "structure": {"cell": {"a": 4.893, "c": 17.079}, "sites": [["Sr", "4e", 0, 0, 0.1718], ["Sc", "4c", 0, 0.5, 0], ["Bi", "4e", 0, 0, 0.3745], ["S", "2a", 0, 0, 0]], "relaxed_in": "r²SCAN+rVV10", "starting_structure": "a calculated one from the Alexandria database"}, "values": {"mean_charges_e": {"Sr": 1.37, "Sc": 1.44, "Bi": -1.93, "S": -1.76}, "mean_basin_volumes_Å3": {"Sr": 22.3, "Sc": 13.1, "Bi": 54.2, "S": 25.3}}, "ground_state": {"method": "r²SCAN+rVV10", "program": "our DFT code", "energy_above_hull_meV_per_atom": 46, "magnetic_order": "ferromagnetic"}, "notes_on_the_results": {"notes": ["The remaining notes are on the crystal's structure and ground state.", "DFT often gives a metal weak moments that the real one lacks, so this one's may not be real."]}, "run_times": {"this_property": ["Our DFT code, r²SCAN+rVV10 single point with Bader charges (7 atoms, 392 k-points, spin-polarised): 61 s on 4 vCPUs (AMD EPYC)."]}}